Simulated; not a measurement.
{"material": "amorphous SiO₂/largely crystalline HfO₂ with an oxide layer of 50% Mo and 50% Ta", "family": "dipole layers between amorphous silica and largely crystalline hafnia", "design": {"dopant": "Mo", "codopant": "Ta", "share": 50}, "added_cations_1e14_per_cm2": {"Mo": 3.63, "Ta": 3.63}, "method": "Learned potentials made this structure. NEP89 quenched the two films, and PET-MAD relaxed them, and then, with every mass set to 25 u, melted the middle of the stack at 5000 K, held it at 3200 K for 4.5 ps, cooled it to 1400 K in 9 ps and then to 100 K, and relaxed it. r²SCAN at 500 eV (PAW, Γ point, dipole correction) then relaxed it for up to 12 steps, towards 0.12 eV/Å. Atoms tagged 0 stayed where the potentials put them, and those tagged 2 moved as one body. The undoped stacks' and crystalline oxides' values were calculated beforehand in the DFT code, with the same PAW files. A threshold shift is the vacuum step of a blank, which is the same stack with a layer of HfO₂, less this stack's.", "check_against_measurements": "This method missed its check: for six elements, differences between mean shifts were 0.32 V off, where 0.25 was allowed and predicting no change gives 0.44. That supports a large change's direction, and not its size. The other quantities are unchecked. No measured shift was compared for Mo.", "limits": "There is no silicon channel, gate metal or fixed charge, and the layer was put at the interface by hand. The potentials have no explicit long-range electrostatics. PET-MAD's energies favour large dipoles more than r²SCAN's do, so it probably exaggerates differences between layers. The slab's free faces can set its gap. The melt's height is fixed by an assumed volume for each oxide, which the added thickness mostly repeats.", "note": "This is one small glass. Its step scatters from glass to glass by 0.6 to 1.2 V, depending on the layer, so only the mean of many is a prediction. A state's shares are as the DFT code divides it among the atoms, and another division would give other shares.", "zero_of_the_shifts": "The blank only adds HfO₂ to HfO₂, which should shift nothing, yet its vacuum step lies 0.26 ± 0.05 V from that of the stack with no layer, for an unknown cause. So the zero of these shifts is unsure by about that much, and those from the blank were mostly more negative than the measured ones.", "threshold_shift_of_all_cells_V": {"mean": -0.344, "standard_error": 0.074, "cells": 125, "mean_from_the_stack_with_no_layer": -0.078}, "r2SCAN": {"vacuum_step_hafnia_less_silica_eV": -0.817, "slab_gap_eV": 2.37, "highest_filled_state_shares": {"Si": 0.0, "O": 0.95, "Hf": 0.05, "Mo": 0.0, "Ta": 0.0}, "lowest_empty_state_shares": {"Si": 0.0, "O": 0.38, "Hf": 0.03, "Mo": 0.59, "Ta": 0.0}, "threshold_shift_V": -1.1, "largest_force_left_eV_per_angstrom": 0.972, "dopants": {"Mo": {"effective_coordination_number": 4.19, "oxygen_bond_angstrom": 1.8, "share_of_its_oxygens_on_Si": 0.17, "share_of_its_oxygens_on_Hf": 0.56}, "Ta": {"effective_coordination_number": 5.02, "oxygen_bond_angstrom": 1.928, "share_of_its_oxygens_on_Si": 0.47, "share_of_its_oxygens_on_Hf": 0.37}}, "Si_O_Si_bridges": 41, "oxygens_on_one_Si": 14, "O_O_bonds": 0}, "structure_from_the_learned_potentials": {"cell_angstrom": [10.5, 10.5, 30.0], "elements": "Si Si O O Si O Si O O O O O Si O O O Si O O O O Si O O Si O O O O O Si O O O O O O Si O O Si O O O Si O O O O O O Si O Si O O O Si O Si Si O Si Si Si Si Si O Si O Si O O O O Hf O Hf O O Hf O O Hf Hf Hf O Hf Hf O Hf O O O O O O O O Hf Hf O O O Hf Hf O Hf O O O O O Hf O O Hf Hf O O O Hf O O O O O Hf O O O Hf Hf O O O O Hf Hf Hf O O O O Mo O O O O O O O Mo O O O O O O O O O Ta Ta Mo O O O Mo Ta O O Ta O", "tags": "111011001010100101001111001110011000111011100111001000000111101000000110222122221111121121111222212122212212221121122211112111211122212211212121111111111111111111111111111111", "positions_angstrom": [[2.062, 3.443, 14.723], [9.923, 4.862, 11.147], [0.229, 6.291, 11.256], [8.092, 8.083, 7.595], [0.142, 2.597, 8.932], [6.508, 1.34, 14.787], [3.524, 4.917, 7.62], [3.116, 3.634, 6.676], [9.286, 7.762, 9.837], [4.098, 6.416, 5.129], [4.031, 3.245, 11.17], [0.769, 2.7, 5.7], [10.022, 7.829, 11.285], [2.774, 8.664, 6.099], [2.64, 6.227, 7.262], [7.562, 1.501, 9.671], [5.498, 5.743, 5.761], [0.03, 3.843, 10.015], [1.29, 6.825, 5.173], [4.812, 10.078, 5.693], [5.331, 9.494, 9.708], [4.383, 4.64, 10.446], [9.924, 4.031, 12.555], [3.428, 0.619, 10.615], [6.309, 0.128, 5.887], [5.06, 5.32, 7.268], [5.099, 8.297, 12.023], [4.008, 5.938, 11.326], [3.401, 4.624, 9.176], [6.863, 2.955, 7.33], [2.055, 2.389, 6.656], [5.082, 1.687, 8.996], [2.962, 7.376, 13.255], [10.346, 6.828, 7.514], [1.585, 2.335, 8.214], [8.13, 5.674, 8.608], [0.306, 9.285, 11.15], [7.64, 0.836, 11.191], [6.723, 1.754, 12.171], [6.619, 6.899, 5.705], [0.079, 0.419, 11.147], [10.463, 1.158, 9.679], [6.682, 7.221, 10.3], [3.594, 10.123, 8.128], [2.75, 7.057, 5.868], [8.319, 5.178, 11.06], [5.953, 4.71, 10.021], [7.237, 9.756, 11.285], [6.418, 1.572, 5.128], [9.166, 7.465, 5.273], [9.142, 0.838, 11.791], [3.431, 10.082, 6.522], [10.021, 4.987, 5.762], [7.791, 7.989, 5.988], [2.642, 0.963, 6.158], [6.151, 4.342, 5.154], [6.517, 0.387, 7.472], [4.357, 6.954, 12.52], [9.171, 7.859, 12.646], [4.37, 0.251, 9.371], [5.814, 2.05, 13.477], [9.66, 3.036, 7.683], [7.225, 5.71, 9.989], [9.029, 7.041, 8.434], [10.364, 6.546, 5.903], [6.956, 3.012, 5.697], [6.589, 1.735, 8.358], [8.534, 3.008, 5.301], [9.867, 3.431, 6.108], [1.276, 1.107, 12.0], [6.13, 8.667, 10.821], [7.341, 9.453, 5.434], [6.015, 7.333, 24.866], [8.408, 9.082, 22.859], [3.208, 0.332, 24.814], [5.501, 3.902, 19.09], [5.686, 2.083, 23.055], [9.825, 0.329, 23.344], [6.015, 0.333, 24.866], [3.158, 9.084, 22.857], [0.282, 7.349, 18.536], [7.558, 6.499, 14.904], [9.624, 10.448, 21.0], [3.413, 2.05, 20.827], [3.241, 5.455, 17.132], [7.159, 9.082, 24.444], [1.748, 0.527, 20.781], [5.216, 0.205, 19.01], [4.573, 7.333, 23.34], [1.953, 6.05, 18.642], [2.714, 9.135, 20.743], [4.457, 5.797, 19.022], [7.018, 7.196, 20.915], [5.686, 5.582, 23.054], [3.157, 2.084, 22.857], [0.766, 0.329, 24.87], [3.157, 5.586, 22.857], [3.661, 3.461, 17.799], [8.456, 3.833, 24.818], [8.51, 5.674, 20.746], [1.911, 5.58, 24.444], [6.015, 3.834, 24.868], [0.436, 9.081, 23.056], [6.47, 7.845, 17.763], [7.16, 5.582, 24.445], [1.911, 2.08, 24.444], [4.346, 3.937, 21.028], [7.16, 2.081, 24.445], [0.765, 3.83, 24.872], [3.206, 3.832, 24.812], [9.608, 7.32, 21.32], [9.891, 5.484, 19.11], [8.407, 2.084, 22.86], [5.627, 7.541, 19.508], [3.32, 1.251, 19.042], [3.207, 7.333, 24.816], [9.823, 7.33, 23.345], [4.574, 3.833, 23.34], [4.324, 0.252, 21.203], [10.197, 2.22, 19.442], [8.88, 1.845, 16.446], [2.996, 5.822, 20.648], [0.435, 5.58, 23.058], [5.533, 2.045, 19.783], [2.474, 4.816, 15.424], [0.96, 3.751, 17.822], [0.435, 2.081, 23.059], [9.184, 7.722, 14.656], [9.715, 4.096, 21.173], [6.832, 0.27, 17.518], [0.767, 7.33, 24.869], [1.912, 9.079, 24.443], [9.823, 3.83, 23.345], [8.906, 7.925, 19.106], [8.456, 7.333, 24.819], [8.457, 0.331, 24.817], [1.788, 7.343, 20.887], [8.286, 8.851, 20.81], [4.575, 0.334, 23.341], [8.116, 8.903, 17.392], [5.686, 9.083, 23.054], [6.624, 9.538, 19.878], [8.407, 5.584, 22.859], [9.88, 7.692, 16.815], [2.366, 8.235, 14.786], [5.593, 3.598, 13.842], [5.181, 5.378, 16.357], [9.336, 10.311, 18.303], [8.212, 9.212, 15.455], [4.308, 7.312, 21.2], [0.66, 8.545, 14.534], [4.31, 0.53, 16.995], [0.368, 3.884, 19.433], [2.881, 2.258, 15.48], [6.464, 3.033, 17.362], [7.852, 3.903, 15.006], [1.901, 3.831, 20.436], [0.482, 3.099, 15.026], [2.741, 7.357, 16.326], [3.112, 9.735, 14.845], [4.09, 8.975, 19.217], [5.252, 6.215, 13.616], [0.176, 0.327, 19.449], [9.611, 4.175, 14.387], [2.977, 1.667, 17.22], [2.326, 3.305, 13.158], [4.366, 1.316, 13.213], [1.405, 0.95, 17.52], [7.211, 1.706, 16.453], [6.235, 5.196, 14.852], [1.14, 9.113, 19.159], [10.173, 5.829, 14.746], [3.046, 1.887, 12.019], [7.063, 4.856, 19.625]]}, "structure_after_r2SCAN": {"cell_angstrom": [10.5, 10.5, 30.0], "elements": "Si Si O O Si O Si O O O O O Si O O O Si O O O O Si O O Si O O O O O Si O O O O O O Si O O Si O O O Si O O O O O O Si O Si O O O Si O Si Si O Si Si Si Si Si O Si O Si O O O O Hf O Hf O O Hf O O Hf Hf Hf O Hf Hf O Hf O O O O O O O O Hf Hf O O O Hf Hf O Hf O O O O O Hf O O Hf Hf O O O Hf O O O O O Hf O O O Hf Hf O O O O Hf Hf Hf O O O O Mo O O O O O O O Mo O O O O O O O O O Ta Ta Mo O O O Mo Ta O O Ta O", "tags": "111011001010100101001111001110011000111011100111001000000111101000000110222122221111121121111222212122212212221121122211112111211122212211212121111111111111111111111111111111", "positions_angstrom": [[2.108, 3.214, 14.937], [9.993, 4.838, 11.137], [0.327, 6.256, 11.146], [8.092, 8.083, 7.595], [0.143, 2.575, 8.919], [6.641, 0.997, 14.748], [3.524, 4.917, 7.62], [3.116, 3.634, 6.676], [9.301, 7.747, 9.842], [4.098, 6.416, 5.129], [4.034, 3.185, 11.204], [0.769, 2.7, 5.7], [10.169, 7.808, 11.217], [2.774, 8.664, 6.099], [2.64, 6.227, 7.262], [7.6, 1.469, 9.639], [5.498, 5.743, 5.761], [0.056, 3.799, 10.01], [1.29, 6.825, 5.173], [4.812, 10.078, 5.693], [5.28, 9.414, 9.762], [4.45, 4.557, 10.46], [10.044, 4.045, 12.559], [3.431, 0.571, 10.638], [6.309, 0.128, 5.887], [5.06, 5.32, 7.268], [5.234, 8.189, 12.109], [4.191, 5.819, 11.431], [3.456, 4.643, 9.194], [6.863, 2.955, 7.33], [2.055, 2.389, 6.656], [5.102, 1.642, 9.032], [3.439, 6.929, 13.624], [10.346, 6.828, 7.514], [1.585, 2.335, 8.214], [8.13, 5.674, 8.608], [0.448, 9.258, 11.023], [7.709, 0.73, 11.12], [6.772, 1.573, 12.138], [6.619, 6.899, 5.705], [0.15, 0.378, 11.078], [10.476, 1.119, 9.622], [6.678, 7.141, 10.28], [3.594, 10.123, 8.128], [2.75, 7.057, 5.868], [8.386, 5.157, 11.06], [6.024, 4.589, 10.023], [7.322, 9.646, 11.17], [6.418, 1.572, 5.128], [9.166, 7.465, 5.273], [9.202, 0.725, 11.733], [3.431, 10.082, 6.522], [10.021, 4.987, 5.762], [7.791, 7.989, 5.988], [2.642, 0.963, 6.158], [6.151, 4.342, 5.154], [6.517, 0.387, 7.472], [4.728, 6.743, 12.634], [9.475, 7.862, 12.662], [4.37, 0.205, 9.396], [5.92, 1.757, 13.494], [9.66, 3.036, 7.683], [7.26, 5.644, 9.997], [9.029, 7.041, 8.434], [10.364, 6.546, 5.903], [6.956, 3.012, 5.697], [6.589, 1.735, 8.358], [8.534, 3.008, 5.301], [9.867, 3.431, 6.108], [1.296, 1.111, 11.955], [6.153, 8.586, 10.822], [7.341, 9.453, 5.434], [6.543, 6.838, 24.904], [8.935, 8.587, 22.896], [3.736, -0.162, 24.851], [6.021, 3.396, 19.143], [6.214, 1.588, 23.093], [10.352, -0.166, 23.382], [6.542, -0.162, 24.904], [3.686, 8.589, 22.894], [0.747, 6.814, 18.504], [8.366, 5.826, 14.609], [10.195, 9.985, 21.151], [3.878, 1.576, 20.901], [3.751, 5.068, 17.238], [7.687, 8.587, 24.481], [2.267, 0.014, 20.766], [5.703, -0.239, 19.06], [5.101, 6.838, 23.377], [2.417, 5.489, 18.752], [3.22, 8.604, 20.802], [4.975, 5.331, 19.072], [7.561, 6.772, 21.01], [6.214, 5.087, 23.092], [3.685, 1.589, 22.895], [1.294, -0.165, 24.907], [3.685, 5.091, 22.895], [4.244, 3.112, 17.73], [8.984, 3.339, 24.856], [9.038, 5.25, 20.736], [2.439, 5.085, 24.482], [6.543, 3.339, 24.906], [0.964, 8.586, 23.094], [6.935, 7.222, 17.804], [7.688, 5.087, 24.482], [2.438, 1.586, 24.482], [4.866, 3.433, 21.038], [7.688, 1.587, 24.482], [1.293, 3.336, 24.91], [3.734, 3.338, 24.85], [10.166, 6.859, 21.338], [10.396, 4.86, 19.025], [8.935, 1.589, 22.898], [6.151, 7.071, 19.612], [3.838, 0.974, 19.072], [3.735, 6.838, 24.853], [10.351, 6.836, 23.382], [5.102, 3.339, 23.378], [4.833, -0.218, 21.208], [10.598, 1.71, 19.526], [9.194, 1.2, 16.266], [3.493, 5.304, 20.708], [0.963, 5.086, 23.095], [6.162, 1.541, 19.805], [2.771, 4.47, 15.653], [1.72, 2.954, 18.027], [0.962, 1.586, 23.097], [9.719, 7.528, 14.625], [10.258, 3.652, 21.203], [7.172, -0.234, 17.461], [1.295, 6.836, 24.907], [2.44, 8.584, 24.481], [10.351, 3.335, 23.383], [9.341, 7.212, 19.142], [8.984, 6.838, 24.857], [8.984, -0.164, 24.855], [2.326, 6.827, 20.991], [8.879, 8.414, 20.8], [5.102, -0.161, 23.379], [8.5, 8.37, 17.492], [6.213, 8.589, 23.091], [7.155, 9.036, 19.825], [8.935, 5.09, 22.897], [10.299, 7.304, 16.837], [2.709, 7.884, 15.028], [5.744, 3.327, 13.868], [5.618, 5.125, 16.214], [9.667, 9.694, 18.608], [8.457, 8.684, 15.546], [4.816, 6.832, 21.237], [1.086, 8.523, 14.648], [4.654, 0.337, 16.931], [0.869, 3.335, 19.525], [2.793, 1.903, 15.638], [6.989, 2.559, 17.389], [8.085, 3.467, 14.996], [2.375, 3.316, 20.601], [0.511, 3.148, 15.195], [2.926, 7.001, 16.586], [3.715, 9.229, 15.156], [4.58, 8.522, 19.255], [5.921, 6.012, 13.441], [0.685, -0.178, 19.505], [9.757, 4.313, 14.384], [3.283, 1.344, 17.302], [2.428, 3.093, 13.368], [4.433, 1.129, 13.216], [1.837, 0.358, 17.74], [7.527, 1.214, 16.379], [6.634, 4.794, 14.736], [1.551, 8.537, 19.25], [10.845, 5.793, 14.579], [3.092, 1.819, 12.078], [7.55, 4.406, 19.686]]}, "run_times": ["melt and quench of 2 cells with the learned potential PET-MAD, 64 runs (174 atoms): 3,138 to 5,772 s each on 4 vCPUs (AMD EPYC, Intel Xeon).", "r²SCAN relaxation, 128 runs (174 atoms): 139 to 947 s each on 16 vCPUs (AMD EPYC, Intel Xeon).", "HSE06 single point, 4 runs (174 atoms): 534 to 1,585 s each on 16 vCPUs (AMD EPYC, Intel Xeon)."]}